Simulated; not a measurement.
{"formula": "GeSbF5", "space_group": "P1", "property": "refractive index and optical absorption", "method": {"name": "r²SCAN+rVV10 by independent particles, moved to HSE06's gap, without excitons, local fields, phonons or spin–orbit coupling", "program": "dft", "known_error": "In our tests on 54 crystals with direct gaps over 1.2 eV, it missed the refractive index measured below the gap by 3% on average, while Abbe numbers were about a quarter too high, and absorption near the edge was often only half the measured."}, "notes": ["Local fields would lower the index and the absorption most for light polarised perpendicular to its chains. If p, d or f levels of Sb form a band edge, spin–orbit coupling mixes them, which can shrink the spread between polarisations.", "The onsets rest on HSE06's gap, which is too narrow in such halides, and leave out excitons, which lower a real edge and so take back part of that error. In our tests on five, that gap lay from 1.5 eV under the measured edge of absorption to 0.3 above it.", "Coordinates of k are in the reciprocal axes of the conventional cell.", "The remaining notes are on the crystal's structure and ground state.", "The gap of a halide in r²SCAN+rVV10 is typically 25 to 35% too narrow, by our tests.", "With spin–orbit coupling a gap in r²SCAN+rVV10 is usually too narrow, so it needn't be nearer the real one than the gap without."], "caution": "Some of these results are doubtful; see the notes after them.", "values": {"refractive_index_at_long_wavelengths": 1.69, "electronic_permittivity": 2.87, "refractive_index_at_589_nm": 1.72, "refractive_index_at_589_nm_by_polarisation": {"at 32° from c": 1.67, "at 32° from b": 1.75, "at 55° from a": 1.75}, "birefringence_at_long_wavelengths": 0.075, "birefringence_at_589_nm": 0.085, "abbe_number": 33, "onset_of_direct_absorption_at_1_per_μm_eV": 5.63, "onset_above_band_gap_eV": 0.0, "onset_of_direct_absorption_at_10_per_μm_eV": 5.82, "direct_absorption_at_589_nm_per_μm": 0, "efficiency_of_an_ideal_solar_cell_0.5_μm_thick_by_direct_absorption_percent": 0.0}, "structure": {"cell": {"a": 6.023, "b": 7.17, "c": 6.193, "alpha": 108.65, "beta": 95.47, "gamma": 114.74}, "sites": [["Ge", "1a", 0, 0, 0], ["Ge", "1a", 0.4404, 0.9417, 0.5485], ["Sb", "1a", 0.1802, 0.4368, 0.7548], ["Sb", "1a", 0.7216, 0.5239, 0.2638], ["F", "1a", 0.0807, 0.7967, 0.8109], ["F", "1a", 0.0995, 0.7778, 0.3207], ["F", "1a", 0.2881, 0.2669, 0.5216], ["F", "1a", 0.3529, 0.2298, 0.067], ["F", "1a", 0.3788, 0.6653, 0.6039], ["F", "1a", 0.5446, 0.8236, 0.2991], ["F", "1a", 0.6603, 0.5635, -0.0304], ["F", "1a", 0.8514, 0.3367, 0.0856], ["F", "1a", 0.875, 0.3357, 0.5156], ["F", "1a", 0.953, 0.0806, 0.7327]], "relaxed_in": "r²SCAN+rVV10", "starting_structure": "a calculated one from the Alexandria database"}, "ground_state": {"method": "r²SCAN+rVV10", "program": "dft", "energy_above_hull_meV_per_atom": 35, "magnetic_order": "none"}, "notes_on_the_results": {"notes": ["Every transition is moved up by 0.82 eV, which makes the least direct gap 5.62 eV, as in HSE06. That is also its band gap.", "The transition across r²SCAN+rVV10's least direct gap, at the zone-boundary point k = (0, 0.5, 0), is allowed: its Kane energy 2|p|²/m is 1.06 eV, as a mean over polarisations.", "Some polarisation reaches 1 per μm at 5.62 eV, and at 5.82 eV all of them do, a spread of 0.20 eV. The first polarisation lies at 40° from a and the last at 43° from a, 82° apart.", "Up to 13 eV, the mean ε₂, smoothed by 0.1 eV, has peaks of 3.9 at 7.3 eV, 3.1 at 8.7 eV and 3.1 at 9.8 eV.", "Spin–orbit coupling, which is left out, narrows the least direct gap by 0.08 eV, and may move the onsets by as much.", "The remaining notes are on the crystal's structure and ground state.", "The crystal's relaxation moved far from the starting structure."]}, "run_times": {"this_property": ["HSE06 single point with band energies (14 atoms, 3×3×3 k-mesh, bands at 9 k-points): 22 s on 16 vCPUs (AMD EPYC).", "r²SCAN+rVV10 single point with independent-particle optics (14 atoms, 80 k-points, 110 bands, k·p interpolation between the k-points): 25 s on 16 vCPUs (AMD EPYC).", "r²SCAN+rVV10 single point with independent-particle optics (14 atoms, 80 k-points, 1 k-point for the optics, 29 empty bands): 22 s on 16 vCPUs (AMD EPYC).", "Together these used 18 vCPU-minutes."]}}